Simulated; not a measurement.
{"formula": "La3Rh4P4", "space_group": "Immm", "property": "Bader charges", "method": {"name": "r²SCAN, with Bader's analysis of the density", "program": "our DFT code", "known_error": "In our tests on over 100 crystals, our DFT code's and VASP's mean charges of an element differed by 0.01 e in the median, and by about 0.3 e at most, in perchlorates, where our DFT code's match a calculation with all the electrons."}, "notes": ["Sites are numbered by element in the order of the structure's list, and are given only where an element's atoms differ by 0.05 e or more.", "A Bader charge is not an oxidation state: in a salt it's usually smaller, and in an alloy it also counts how the atoms share the space.", "Our own script averages the atoms' charges, and gives any maximum of the density on a bond between two like atoms of a non-metal or metalloid to those atoms.", "Electrons between the atoms, as in an electride, count as an atom's unless the density has a maximum there."], "values": {"mean_charges_e": {"La": 1.59, "Rh": -0.5, "P": -0.69}, "charges_of_unlike_sites_e": {"Rh1": -0.28, "Rh2": -0.72, "P1": -0.88, "P2": -0.5}, "mean_basin_volumes_Å3": {"La": 19.9, "Rh": 18.4, "P": 17.9}}, "structure": {"cell": {"a": 4.073, "b": 4.112, "c": 24.461}, "sites": [["La", "2a", 0, 0, 0], ["La", "4j", 0.5, 0, 0.3548], ["Rh", "4i", 0, 0, 0.2475], ["Rh", "4j", 0.5, 0, 0.0976], ["P", "4i", 0, 0, 0.4509], ["P", "4j", 0.5, 0, 0.1946]], "relaxed_in": "r²SCAN", "starting_structure": "a calculated one from the Open Quantum Materials Database"}, "ground_state": {"method": "r²SCAN", "program": "our DFT code", "energy_above_hull_meV_per_atom": 16, "magnetic_order": "none"}, "run_times": {"this_property": ["Our DFT code, r²SCAN single point with Bader charges (11 atoms, 560 k-points): 17 s on 16 vCPUs (AMD EPYC)."]}}